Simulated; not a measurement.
{"formula": "Rb2UO2Cl4·2H2O", "space_group": "P-1", "property": "band gap", "method": {"name": "HSE06, without phonons or spin–orbit coupling, but for the values that name the coupling", "program": "dft"}, "notes": ["The change that spin–orbit coupling makes to the gap is from HSE06 made self-consistent with it.", "Coordinates of k are in the reciprocal axes of the conventional cell."], "values": {"band_gap_eV": 4.27, "gap_type": "direct", "valence_top_at": "Γ", "conduction_bottom_at": "Γ", "least_direct_gap_eV": 4.27, "band_gap_with_spin_orbit_eV": 3.94, "gap_type_with_spin_orbit": "indirect, but nearly direct", "least_direct_gap_with_spin_orbit_eV": 3.97}, "structure": {"cell": {"a": 6.834, "b": 6.916, "c": 7.444, "alpha": 91.94, "beta": 100.98, "gamma": 118.91}, "sites": [["Rb", "2i", 0.4301, 0.7588, 0.2571], ["U", "1a", 0, 0, 0], ["O", "2i", 0.2497, 0.9836, 0.9882], ["O", "2i", 0.2502, 0.7701, 0.5767], ["H", "2i", 0.1017, 0.7586, 0.5691], ["H", "2i", 0.2536, 0.6684, 0.6615], ["Cl", "2i", 0.1692, 0.3831, 0.8588], ["Cl", "2i", 0.2074, 0.2236, 0.3431]], "relaxed_in": "r²SCAN", "starting_structure": "a measured one from the Crystallography Open Database"}, "ground_state": {"method": "r²SCAN", "program": "dft", "energy_above_hull_meV_per_atom": 0, "band_gap_eV": 2.6, "band_gap_with_spin_orbit_eV": 2.34, "magnetic_order": "none"}, "notes_on_the_results": {"notes": ["The conduction bands are as low at the zone-boundary point k = (0, 0.5, −0.5), to within 0.01 eV.", "A uranyl group also absorbs light from about 2.5 eV (Skrodzki et al., 2018, Sci. Rep. 8, 11629), by an excitation within the group, which a band gap leaves out."]}, "run_times": {"this_property": ["HSE06 single point with band energies, 2 runs (15 atoms): 41 s (18 k-points, bands at 1 k-point) and 2.6 min (48 k-points, bands at 5 k-points) on 16 vCPUs (AMD EPYC).", "HSE06+SOC single point with band energies (15 atoms, 18 k-points, bands at 1 k-point): 7.3 min on 16 vCPUs (AMD EPYC).", "Together these used 2.8 vCPU-hours."]}}